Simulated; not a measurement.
{"formula": "Ca3CrN4", "space_group": "Pnma", "property": "Seebeck coefficient against doping and temperature", "of": {"carriers": "electrons"}, "method": {"name": "Boltzmann equation at a constant relaxation time, on HSE06's bands with spin–orbit coupling, as our own script fitted them to its levels and r²SCAN's", "program": "The DFT code and BoltzTraP2 26.3.1", "known_error": "In our only tests with gaps over 1 eV in r²SCAN, on three oxides and TiCoSb, whose gaps reach 2.2 eV, it fell short of all 14 measured coefficients, typically by a third. Our checks add no k-points between the lines that a note describes, so a value can occasionally be off by several times what they show, above all where many bands cross near an edge, as in a supercell."}, "notes": ["Each mass is that of one parabolic band with as many electrons and the same conductivity or Seebeck coefficient.", "The values without an axis are for grains of all orientations side by side.", "While one sign of carrier conducts, the coefficient depends on how the relaxation time changes with energy, and not on its length. The second set of values has scattering in proportion to the density of states, which in doped crystals missed measurements by more, nearly always falling short, and sometimes had the wrong sign.", "The highest power factor is sought among the dopings of 10¹⁷ to 10²¹ per cm³ that give the coefficient the carriers' own sign, and leave the Fermi level within 0.5 eV of the gap.", "Doping only moves the Fermi level in the static crystal's bands, which is crude at 10²¹ per cm³. Phonon drag and polarons are left out, and whether the crystal can be so doped or so heated isn't calculated.", "The remaining notes are on the crystal's structure and ground state.", "The gap in r²SCAN is typically 20 to 30% too narrow, by our tests."], "values": {"net_doping_per_cm3": [1e+18, 1e+19, 1e+20, 1e+21], "seebeck_coefficient_microvolt_per_K": {"300 K": [-571, -374, -185, -56], "600 K": [-662, -464, -270, -108], "900 K": [-717, -519, -323, -144]}, "seebeck_coefficient_with_scattering_by_density_of_states_microvolt_per_K": {"300 K": [-528, -331, -146, -17], "600 K": [-607, -409, -215, -49], "900 K": [-655, -456, -260, -80]}, "seebeck_coefficient_by_axis_microvolt_per_K": {"a": {"300 K": [-569, -371, -183, -57], "600 K": [-662, -464, -271, -115], "900 K": [-721, -523, -327, -151]}, "b": {"300 K": [-581, -384, -193, null], "600 K": [-675, -477, -282, null], "900 K": [-727, -529, -332, null]}, "c": {"300 K": [-567, -370, -181, -45], "600 K": [-651, -453, -258, -90], "900 K": [-702, -504, -308, -130]}}, "conductivity_over_relaxation_time_1e18_per_ohm_m_s": {"300 K": [0.016, 0.16, 1.6, 14], "600 K": [0.015, 0.15, 1.5, 13], "900 K": [0.013, 0.13, 1.3, 11]}, "conductivity_over_relaxation_time_by_axis_1e18_per_ohm_m_s": {"a": {"300 K": [0.02, 0.2, 2.0, 17], "600 K": [0.019, 0.19, 1.9, 16], "900 K": [0.017, 0.17, 1.7, 15]}, "b": {"300 K": [0.011, 0.11, 1.2, 12], "600 K": [0.012, 0.12, 1.2, null], "900 K": [0.011, 0.11, 1.1, null]}, "c": {"300 K": [0.016, 0.16, 1.5, 12], "600 K": [0.014, 0.14, 1.4, 11], "900 K": [0.012, 0.12, 1.1, 9.1]}}, "fermi_level_above_the_conduction_band_bottom_eV": {"300 K": [-0.11, -0.05, 0.03, 0.18], "600 K": [-0.27, -0.15, -0.02, 0.16], "900 K": [-0.46, -0.28, -0.1, 0.13]}, "conductivity_mass_in_electron_masses": {"300 K": [1.8, 1.8, 1.8, 2.1], "600 K": [1.9, 1.9, 1.9, 2.2], "900 K": [2.1, 2.1, 2.2, 2.5]}, "seebeck_mass_in_electron_masses": {"300 K": [1.8, 1.8, 1.8, 1.9], "600 K": [1.8, 1.8, 1.9, 2.0], "900 K": [1.9, 1.9, 1.9, 1.9]}, "highest_power_factor_over_relaxation_time_1e10_W_per_m_K2_s": {"300 K": 5.6, "600 K": 15, "900 K": 24}, "doping_at_that_power_factor_per_cm3": {"300 K": 2e+20, "600 K": 6e+20, "900 K": 8e+20}, "seebeck_coefficient_at_that_power_factor_microvolt_per_K": {"300 K": -138, "600 K": -134, "900 K": -158}, "gap_of_these_bands_eV": 2.55}, "structure": {"cell": {"a": 7.024, "b": 8.342, "c": 7.388}, "sites": [["Ca", "4c", 0.1451, 0.25, 0.0559], ["Ca", "8d", 0.0583, 0.5442, 0.28], ["Cr", "4c", 0.2127, 0.25, 0.5089], ["N", "4c", 0.1925, 0.25, 0.7454], ["N", "4c", 0.4879, 0.25, 0.0826], ["N", "8d", 0.1686, 0.5773, 0.9488]], "relaxed_in": "r²SCAN", "starting_structure": "a calculated one from the Alexandria database"}, "ground_state": {"method": "r²SCAN", "program": "dft", "energy_above_hull_meV_per_atom": 61, "magnetic_order": "none"}, "notes_on_the_results": {"notes": ["The bands are r²SCAN's, corrected by a fit to HSE06's own levels at 35 k-points. Near the edges the fit misses a point that is left out of it by about 4 meV, on average.", "The bands have a gap of 2.55 eV, against a gap of 1.76 eV in r²SCAN with spin–orbit coupling.", "Within 0.3 eV of their bottom, the conduction bands have minima at Γ (one valley) and at the zone-boundary point k = (0, 0.5, 0.5) (one valley, 0.21 eV higher). Here k is in the reciprocal axes of the conventional cell. Valleys with a barrier of under 15 meV between them count as one. Where two bands cross, the interpolation can make the crossing look like a valley.", "The sums count the calculated bands' states within 1.2 eV of the band edges, with BoltzTraP2's limit on the Fermi function's argument (fd._FD_XMAX) set to 60. For the second set, our script finds the mean squared velocity at each energy in bins of 0.005 meV, on up to eight randomly shifted k-meshes.", "BoltzTraP2 interpolated the bands from 210 k-points that symmetry leaves distinct, and misses further points near the edges by about 2 meV. The crystal's lattice planes lie up to 8.3 Å apart, so each k-point near a band edge was put on a line of 12 across the zone, at right angles to those planes. As a check, the sums were repeated with lines of half as many, and with a Fourier series that is smoother from one line to the next, each time with other random shifts. That changes the given tables of Seebeck coefficients and conductivities by 4% or less, with a coefficient's size taken as at least 86 μV/K and at most 500. Any that it changes by over 5%, or doesn't give, is null, as is an axis's coefficient wherever its conductivity is. So is any mass or power factor that rests on one, or itself changes by over 10%, or whose best doping isn't settled.", "The remaining notes are on the crystal's structure and ground state.", "The crystal lies 61 meV per atom above another structure of this formula, one built by analogy with a form of Sr₃CrN₄, in space group Pbca."]}, "run_times": {"this_property": ["r²SCAN+SOC single point with band energies, 4 runs (32 atoms, 24 k-points): from 23 s (bands at 5 k-points) to 66 s (bands at 41 k-points) on 16 vCPUs (Intel Xeon), summing to 3.1 min.", "Gaussian-process model of a hybrid's correction to the bands, 3 runs: 1 to 2 s each on 4 vCPUs (AMD EPYC), summing to 4 s.", "HSE06+SOC single point with band energies, 5 runs (32 atoms, 8 k-points, bands at 6 k-points, light settings): 57 s to 2.9 min each on 32 vCPUs, summing to 11 min.", "r²SCAN+SOC single point with band energies, 4 runs (32 atoms, 24 k-points): from 62 s to 1.7 min (both of those: bands at 45 k-points) on 16 vCPUs (Intel Xeon), summing to 5.6 min.", "BoltzTraP2, band interpolation and Boltzmann transport, 3 runs (32 atoms, 20 bands): from 18 s to 23 s (both of those: 210 irreducible k-points) on 4 vCPUs (Intel Xeon), summing to 59 s.", "BoltzTraP2, band interpolation and search for valleys (32 atoms, 20 bands, 80 irreducible k-points): 3 s on 4 vCPUs (Intel Xeon).", "Together these used 8.1 vCPU-hours."]}}